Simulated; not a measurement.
{"formula": "YNiB4", "space_group": "Pbam", "property": "orbital make-up of the electronic states", "method": {"name": "r²SCAN, with Löwdin's projections of the states", "program": "our DFT code", "known_error": "In our tests on 61 crystals, our DFT code and VASP agreed within 0.05 eV on a centre and 1 point on a share nine times in ten, but another choice of orbitals often changes a share by 10 to 60% of itself, and typically moves a centre by 0.1 eV, or by 0.3 for an early metal's d and 0.7 for a metal's p."}, "notes": ["Our DFT code projects the states on free atoms' orbitals, made orthogonal by Löwdin's method, and our own script averages over energy, so counts and shares are approximate.", "A shell's centre is the mean energy of the middle 80% of its filled states, over all its element's atoms, and its marks are the means around their 10% and 90% points. Its count includes its share of the bonds, so a formally empty shell has one too.", "Energies are from the Fermi level, and states are counted down to −12 eV, or −17 for Y 4d and B 2p. A shell may have gaps between its marks, so its centre is a mean and needn't be a level. Weight in a distant band can pull a mark far out, and the centre too.", "Densities of states are of both spins, and are converged to about 5%, except beside narrow peaks and in dips. Those at the Fermi level are averaged over about 0.1 eV, so beside a steep edge they take in its tail.", "The rest of the states lies in shells that aren't named, such as most elements' outer s, or in no orbital, as between the atoms. Most metals' empty p shells aren't projected on, so their neighbours' counts and shares take in part of that weight.", "The d shell of Y is wide enough to take in part of the neighbours' states, so its weight in the filled states and at the Fermi level can be too high."], "caution": "The crystal's structure or ground state is in some doubt; see the notes after the results.", "values": {"filled_shells": {"Y 4d": {"electrons_per_atom": 2.0, "centre_eV": -4.32, "lower_mark_eV": -9.8, "upper_mark_eV": -0.9}, "Ni 3d": {"electrons_per_atom": 8.6, "centre_eV": -2.8, "lower_mark_eV": -4.7, "upper_mark_eV": -1.0}, "B 2p": {"electrons_per_atom": 2.5, "centre_eV": -4.61, "lower_mark_eV": -9.5, "upper_mark_eV": -1.5}}, "states_at_the_fermi_level_per_eV_per_atom": 0.29, "mean_states_per_eV_per_atom_in_ranges_from_the_fermi_level": {"−1.5 to 0 eV": 0.29, "−0.3 to 0 eV": 0.27, "0 to 0.3 eV": 0.34, "0 to 1.5 eV": 0.24}, "shares_at_the_fermi_level_percent": {"Ni 3d": 39, "B 2p": 36, "Y 4d": 19, "the rest": 5}, "states_at_the_fermi_level_per_eV_per_atom_of_its_element": {"Y 4d": 0.33, "Ni 3d": 0.67, "B 2p": 0.15}}, "structure": {"cell": {"a": 5.903, "b": 11.448, "c": 3.413}, "sites": [["Y", "4g", 0.1268, 0.1503, 0], ["Ni", "4g", 0.133, 0.412, 0], ["B", "4h", 0.0216, 0.6903, 0.5], ["B", "4h", 0.1127, 0.5467, 0.5], ["B", "4h", 0.1388, 0.9667, 0.5], ["B", "4h", 0.2167, 0.8156, 0.5]], "relaxed_in": "r²SCAN", "starting_structure": "a guess, made by putting other elements into another crystal's structure, and relaxing or resizing it with learned potentials"}, "ground_state": {"method": "r²SCAN", "program": "our DFT code", "energy_above_hull_meV_per_atom": 63, "magnetic_order": "none"}, "notes_on_the_results": {"notes": ["Within 1.5 eV of the Fermi level the density of states, per eV and atom and averaged over about 0.1 eV, is highest (0.42) at −0.85 eV. It stays above half of that from −1.13 to +0.78 eV. Within 1.5 eV of the Fermi level it is lowest (0.12) at +1.25 eV.", "The remaining notes are on the crystal's structure and ground state.", "The crystal lies 63 meV per atom above another structure of this formula, one from the Materials Project in space group I4/mmm."]}, "run_times": {"this_property": ["Our DFT code, r²SCAN single point with density of states (24 atoms, 180 k-points, 1,254-point k-mesh for the density of states): 26 s on 16 vCPUs (AMD EPYC)."]}}